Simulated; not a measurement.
{"formula": "Sm2Cu(SO4)2(TeO3)2", "space_group": "P-1", "property": "electric field gradients and quadrupole couplings", "method": {"name": "r²SCAN+U (U = 3 eV on Cu)", "program": "our DFT code", "known_error": "In our tests on 74 crystals, none a known magnet or with a U, 83 quadrupole couplings lay typically 10% from the measured ones, but small ones can be far off, and in four salts with nearly degenerate d orbitals Fe's Mössbauer splittings were mostly 1.6 to 3 times too large."}, "notes": ["The gradients are for atoms at rest. Vzz is the tensor's principal value of largest size. A coupling is the size of eQVzz/h, for the isotope's tabulated quadrupole moment Q (Stone, IAEA, INDC(NDS)-0833, 2021). A site's number counts its element's sites in the structure's order.", "Spin–orbit coupling is left out, which can move the gradients at and beside Te. In our tests it moved some heavy elements' by next to nothing, and Bi's in Bi₂Se₃ by over half.", "The gradients are those of the magnetic state, whose order, uneven filling of the orbitals or slight distortion can give a site a gradient or an asymmetry that the structure's symmetry forbids. Where it makes a site's atoms differ, the largest is given. An NQR line leaves out the hyperfine field of that order, which would split it.", "Any hyperfine field from the 4f moments of Sm is left out.", "The remaining notes are on the crystal's structure and ground state.", "Sm is calculated as trivalent, with its 4f electrons held in the core, so their moment and levels are left out. Its PAW file is pslibrary's, regenerated with an added f projector that was set by agreement with VASP.", "Sm's empty 4f level may really lie below the conduction band, and narrow the gap.", "VASP's runs for spin–orbit coupling didn't start from the ground state's filling of the orbitals, and with a U they may have ended in others.", "In our tests on ten oxides and oxychlorides of divalent Cu, the gap in r²SCAN with a U missed measured ones by 0.4 eV on average, and was from 1.0 too narrow to 0.4 too wide.", "The ground state's values with spin–orbit coupling are our DFT code's without it, plus the changes that VASP finds in r²SCAN+U, since our DFT code can't add it with our PAW files that hold 4f electrons in the core.", "r²SCAN+U can choose the wrong magnetic order, or give one to a crystal that really has none."], "caution": "Some of these results are doubtful; see the notes after them.", "structure": {"cell": {"a": 5.213, "b": 7.943, "c": 8.237, "alpha": 62.33, "beta": 74.12, "gamma": 85.5}, "sites": [["Sm", "2i", 0.0685, 0.2494, 0.5197], ["Cu", "1a", 0, 0, 0], ["Te", "2i", 0.4909, 0.7311, 0.1499], ["S", "2i", 0.2531, 0.7456, 0.754], ["O", "2i", 0.1355, 0.7476, 0.9354], ["O", "2i", 0.1456, 0.5839, 0.745], ["O", "2i", 0.1786, 0.9183, 0.5953], ["O", "2i", 0.2534, 0.9277, 0.1533], ["O", "2i", 0.2602, 0.5623, 0.3849], ["O", "2i", 0.272, 0.1856, 0.7617], ["O", "2i", 0.4542, 0.2602, 0.2809]], "relaxed_in": "r²SCAN+U (U = 3 eV on Cu)", "starting_structure": "a measured one from the Crystallography Open Database"}, "values": {"sites": {"Sm": {"Vzz_1e21_V_per_m2": null}, "Cu": {"Vzz_1e21_V_per_m2": -18.3, "asymmetry": 0.32, "Vzz_axis": "at 88° to its shortest bond (to O)", "isotope": "63Cu", "quadrupole_coupling_size_MHz": 97.5, "highest_NQR_line_MHz": 49.6}, "Te": {"Vzz_1e21_V_per_m2": -49.1, "asymmetry": 0.19}, "S": {"Vzz_1e21_V_per_m2": 1.99, "asymmetry": 0.94, "isotope": "33S", "quadrupole_coupling_size_MHz": 3.34, "highest_NQR_line_MHz": 1.9}, "O1": {"Vzz_1e21_V_per_m2": 13.0, "asymmetry": 0.08, "isotope": "17O", "quadrupole_coupling_size_MHz": 8.05, "highest_NQR_line_MHz": 2.41}, "O2": {"Vzz_1e21_V_per_m2": 12.7, "asymmetry": 0.2, "isotope": "17O", "quadrupole_coupling_size_MHz": 7.85, "highest_NQR_line_MHz": 2.33}, "O3": {"Vzz_1e21_V_per_m2": 13.1, "asymmetry": 0.16, "isotope": "17O", "quadrupole_coupling_size_MHz": 8.1, "highest_NQR_line_MHz": 2.42}, "O4": {"Vzz_1e21_V_per_m2": 9.62, "asymmetry": 0.41, "isotope": "17O", "quadrupole_coupling_size_MHz": 5.96, "highest_NQR_line_MHz": 1.73}, "O5": {"Vzz_1e21_V_per_m2": 10.2, "asymmetry": 0.05, "isotope": "17O", "quadrupole_coupling_size_MHz": 6.32, "highest_NQR_line_MHz": 1.89}, "O6": {"Vzz_1e21_V_per_m2": 9.63, "asymmetry": 0.76, "isotope": "17O", "quadrupole_coupling_size_MHz": 5.96, "highest_NQR_line_MHz": 1.64}, "O7": {"Vzz_1e21_V_per_m2": 13.4, "asymmetry": 0.09, "isotope": "17O", "quadrupole_coupling_size_MHz": 8.32, "highest_NQR_line_MHz": 2.49}}}, "ground_state": {"method": "r²SCAN+U", "program": "our DFT code", "energy_above_hull_meV_per_atom": 0, "magnetic_order_without_4f_moments": "antiferromagnetic"}, "notes_on_the_results": {"notes": ["In 10²¹ V/m², Vzz comes out as +6.0 (asymmetry 0.83) at Sm. That isn't given as a value, since the 4f electrons are frozen as a round shell, which leaves out their own gradient.", "By Löwdin's projections, Cu's d orbitals hold 9.26 electrons, and dxy + dx²−y² − (dxz + dyz)/2 − dz² is −0.66, with z along the axis of Vzz. These counts move charge from anions to cations, so they compare only between sites with like neighbours, and to about 0.03 electron. A positive imbalance makes Vzz more positive, but uneven p orbitals, which aren't counted, often outweigh it.", "Where the asymmetry is near 1, Vzz's sign and axis say little.", "The remaining notes are on the crystal's structure and ground state.", "The electrons with a U may settle in several states, and this is the lowest that a search found in this cell."]}, "run_times": {"this_property": ["Our DFT code, r²SCAN+U single point with electric field gradients (42 atoms, 80 k-points, spin-polarised): 64 s on 16 vCPUs (AMD EPYC).", "Our DFT code, r²SCAN+U single point (42 atoms, 80 k-points, spin-polarised): 94 s on 16 vCPUs (AMD EPYC).", "Together these used 42 vCPU-minutes."]}}